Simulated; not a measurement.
{"formula": "BaMg2Sb2", "space_group": "P-3m1", "property": "point defect", "of": {"defect": "Te on Sb's site"}, "method": {"name": "r²SCAN+rVV10 supercell at one k-point, searched from several starting structures in PBEsol, corrected for its size, and set against HSE06's band edges", "program": "VASP 6.6.1, with our DFT code for the band edges and the permittivity, and pydefect 0.10.1 for the correction"}, "notes": ["Charges from +1 to −1 were calculated, in a supercell of 50 atoms whose images lie 11.6 Å apart. There, at one mean-value k-point, away from Γ, VASP relaxed ten defect structures with PBEsol, and then, with r²SCAN+rVV10, the best at each charge that the defect held. A relaxation stops, often at its first step in the second functional, once it is predicted to gain under 4 meV more in the first or 8 meV in the second, and that gain is counted. One that runs out of steps may have up to 50 meV left. The size correction (after Kumagai and Oba) uses a static permittivity of 13.7 to 15.5 by axis.", "Only the nearest neighbours are listed, so longer bonds may be left out.", "The remaining notes are on the crystal's structure and ground state.", "Without spin–orbit coupling, a narrow gap in r²SCAN+rVV10 of a compound of Sb, Te, Hg or Tl can be too wide as well as too narrow.", "With spin–orbit coupling a gap in r²SCAN+rVV10 is usually too narrow, so it needn't be nearer the real one than the gap without."], "caution": "Some of these results are doubtful; see the notes after them.", "structure": {"cell": {"a": 4.773, "c": 8.145}, "sites": [["Ba", "1a", 0, 0, 0], ["Mg", "2d", "1/3", "2/3", 0.3764], ["Sb", "2d", "1/3", "2/3", 0.7316]], "relaxed_in": "r²SCAN+rVV10", "starting_structure": "a measured one from the Crystallography Open Database"}, "values": {"host_band_gap_eV": 1.36, "stable_charges": [1, 0], "transition_levels": [{"charges": "+1/0", "above_valence_band_eV": 1.34, "below_conduction_band_eV": 0.02, "kind": "shallow donor"}], "formation_energy_with_fermi_level_at_valence_band_top_eV": {"+1": -0.65, "0": 0.7}, "formation_energy_with_fermi_level_in_mid_gap_eV": 0.04, "growth_for_these_energies": {"favours_the_defect": "most", "chemical_potentials_from_elements_at_0_K_eV": {"Te": -2.06, "Sb": -1.3}, "in_equilibrium_with": ["elemental Mg", "solid MgTe from the Materials Project", "solid Ba₂MgTe₃ from Alexandria"]}}, "ground_state": {"method": "r²SCAN+rVV10", "program": "our DFT code", "energy_above_hull_meV_per_atom": 0, "magnetic_order": "none"}, "notes_on_the_results": {"notes": ["Aligned by the mean electrostatic potential, HSE06's valence-band top lies 0.17 eV below r²SCAN+rVV10's, and its conduction-band bottom 0.09 eV above r²SCAN+rVV10's, whose gap is 1.10 eV with the supercell's settings. These values leave out spin–orbit coupling, which narrows the ground state's gap by 0.21 eV. Unless it is said below, a deep level stays put while those edges move, so its depth changes by that edge's shift.", "The level (+1/0) is shallow: no deeper state of its electron was found by a search that began in PBEsol, and a hydrogen-like model with a calculated band mass of 0.34 free-electron masses binds it by roughly 0.023 eV.", "At a charge of +1, it has 4 Mg at 2.93 to 2.99 Å and 3 Ba at 3.62 Å, where Sb had 4 Mg at 2.89 Å and 3 Ba at 3.52 Å.", "At a charge of −1 the extra electrons spread widely from each of the search's usual starting structures that settled in PBEsol, whose conduction band lies too low. So four distorted starting structures were relaxed again at a k-point where that band lies 0.23 eV higher. None gave a settled structure with those electrons localised in the gap. A DX centre isn't ruled out.", "With the Fermi level less than 0.65 eV above the valence-band top its energy is below zero, so it would form until it had pushed the Fermi level back.", "The remaining notes are on the crystal's structure and ground state.", "Learned potentials relaxed some other structures of this formula and put them higher, and DFT didn't calculate them, so one may still be lower."], "on_the_method": {"known_error": "Twenty donors' levels were 0.15 eV from measured ones on average, but the seven deeper than 0.1 eV were 0.4 off and the worst 1.4; formation energies were 0.5 eV off for Schottky and Frenkel pairs, nearly all in halides, and a like calculation of neutral oxygen vacancies was 0.8 eV off."}}, "run_times": {"this_property": ["Our DFT code, r²SCAN single point, 2 runs (5 atoms): 6 s (75 k-points) and 9 s (288 k-points) on 4 vCPUs.", "Our DFT code, r²SCAN single point with band energies, 3 runs (5 atoms, 75 k-points): from 7 s (bands at 18 k-points) to 12 s (bands at 68 k-points) on 4 vCPUs (AMD EPYC), summing to 30 s.", "Our DFT code, HSE06 single point with band energies (5 atoms, 144 k-points, bands at 2 k-points): 50 s on 16 vCPUs (AMD EPYC).", "Our DFT code, r²SCAN single point with band energies (5 atoms, 144 k-points, bands at 4 k-points): 7 s on 4 vCPUs (AMD EPYC).", "Our DFT code, r²SCAN DFPT Γ-point phonons, permittivity and Born charges with their ground state (5 atoms, 144 k-points, 405-point k-mesh for the density and further k-points of its own for the field's response): 33 s on 16 vCPUs (AMD EPYC).", "pydefect, finite-size charge corrections, 9 runs: 2 to 3 s each on 4 vCPUs (AMD EPYC), summing to 20 s.", "Its runs, timed or not, include those on the perfect crystal, and any on an element, but not those behind its hull of competing phases."]}}